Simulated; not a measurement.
{"formula": "ZrVGa", "space_group": "Pnma", "property": "plasma frequency and Fermi velocity", "method": {"name": "r²SCAN", "program": "The DFT code and BoltzTraP2 26.3.1", "known_error": "In our tests on 28 metals, its plasma frequencies missed the measured ones by 13% in the median and were mostly too high, most of all in the magnets Fe and FeSn, at 1.7 and 2.6 times the measured."}, "notes": ["BoltzTraP2 interpolated the bands from 1020 irreducible k-points. The sums over the Fermi surface are at 300 K, without spin–orbit coupling, averaged over magnetic domains. The plasma frequency is Drude's, unscreened. All electrons are taken to have one mean free path λ, which isn't calculated. Correlations that make electrons heavier are left out.", "These are the figures of the magnetic order that is given, and can change much with that order.", "The remaining notes are on the crystal's structure and ground state.", "r²SCAN can give a metal moments that are too large, or that the real one lacks, and can choose the wrong order.", "r²SCAN's large moments on V made several metals' volumes over 5% too large in our tests."], "caution": "The crystal's structure or ground state is in some doubt; see the notes after the results.", "values": {"plasma_frequency_eV": 1.67, "rms_fermi_velocity_1e5_m_per_s": 1.95, "resistivity_times_mean_free_path_1e-16_ohm_m2": 37.7, "lowest_plasma_frequency_eV": 1.6, "highest_plasma_frequency_eV": 1.79, "resistivity_times_mean_free_path_along_best_axis_1e-16_ohm_m2": 34.2, "resistivity_times_mean_free_path_along_worst_axis_1e-16_ohm_m2": 40.1}, "structure": {"cell": {"a": 7.026, "b": 3.596, "c": 8.365}, "sites": [["Zr", "4c", 0.051, 0.25, 0.1679], ["V", "4c", 0.1215, 0.25, 0.5648], ["Ga", "4c", 0.2515, 0.25, 0.867]], "relaxed_in": "r²SCAN", "starting_structure": "a calculated one from the Alexandria database"}, "ground_state": {"method": "r²SCAN", "program": "dft", "energy_above_hull_meV_per_atom": 28, "magnetic_order": "antiferromagnetic"}, "notes_on_the_results": {"notes": ["The plasma frequency is 1.79 eV along b, 1.62 along a and 1.60 along c, with a root mean square of 1.67. On their own k-mesh, these sums have 0.49 states per eV and atom at the Fermi level.", "The resistivity times λ is 34.2 × 10⁻¹⁶ Ω m² along b, 39.5 along c and 40.1 along a, with a harmonic mean of 37.7.", "The remaining notes are on the crystal's structure and ground state.", "In its magnetic order, a distortion strains the crystal by up to 0.2% and shifts atoms by up to 0.01 Å, which is averaged out in the structure that is given."]}, "run_times": {"this_property": ["r²SCAN single point with band energies, 9 runs (24 atoms, 200 k-points, spin-polarised): from 40 s (bands at 63 k-points) to 4.2 min (bands at 369 k-points) on 16 vCPUs, summing to 21 min.", "BoltzTraP2, band interpolation and Boltzmann transport, 4 runs (24 atoms): from 4 s (22 bands, 63 irreducible k-points) to 8 s (24 bands, 1,020 irreducible k-points) on 4 vCPUs (Intel Xeon), summing to 20 s.", "Together these used 5.6 vCPU-hours."]}}